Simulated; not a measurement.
{"material": "amorphous Ta₀.₈La₀.₂O₂.₃ on Ge", "family": "amorphous insulators on silicon, germanium and other cubic channels", "design": {"channel": "Ge", "host": "Ta", "guest": "La", "share": 0.2, "nitrogen": 0}, "what": "one cell of amorphous Ta₀.₈La₀.₂O₂.₃", "formula": "La6Ta24O69", "method": "Quenched from the melt with the learned potential PET-MAD, which also gave the vibrations, and relaxed with its cell in r²SCAN (our DFT code). The gap with vibrations is from one snapshot, so its difference from the gap at rest is noisy. A gap is at Γ. It passes over one filled level for every 20 anions, and up to as many empty ones that are spread over fewer than ten atoms. The optical permittivity is from r²SCAN in VASP.", "check_against_measurements": {"summary": "This method failed its check, against internal photoemission from one group on 12 channels and photoemission from seven groups on silicon. Between channels, a change in the insulator's conduction edge over the channel's valence edge was 0.68 eV off (root mean square), where 0.5 was allowed and predicting no change gives 0.70. A change of insulator was 0.69 eV off for electrons, against 0.64, and 0.87 for holes, against 0.92. Without silica, both were about twice as far off as predicting no change. Against internal photoemission, the conduction edges of insulators other than silica lay 0.5 eV too low on silicon, on average, and 0.5 eV too high on germanium. Barriers for holes were 0.7 eV too high on average, and Al₂O₃'s and HfO₂'s on silicon 0.9 to 2.3 eV too high. Nine of the alloy channels weren't compared, SiGe among them. The channel's gap, which the barrier for electrons subtracts, is unchecked, as are the density, the permittivity and the bonds.", "properties": {}}, "caveats": ["By our own rule, a cell is partly crystallised if its cations' strongest Bragg peak is over half a perfect crystal's. Glassy ones have 0.15 to 0.4 of it, and some lie between.", "The hybrid's gaps of these glasses can miss those of real films by about 2 eV either way. Silica's is 9.9 eV against a measured 8.9 (Afanas'ev and Stesmans, 2000)."], "quench_ps": 13.8, "partly_crystallised": false, "density_g_cm3": 6.905, "optical_permittivity_zz": 4.024, "gap_ev": {"r2scan": 4.03, "hse06": 5.111, "dielectric_dependent_pbe0": 5.865, "dielectric_dependent_pbe0_with_vibrations": 5.605}, "cations": {"La": {"anions_around": 7.167, "median_bond_angstrom": 2.467}, "Ta": {"anions_around": 5.708, "median_bond_angstrom": 1.964}}, "largest_force_left_ev_angstrom": 0.059, "structure_from_learned_potential": {"lattice_angstrom": [[11.422, 0.0, 0.0], [0.0, 11.422, 0.0], [0.0, 0.0, 11.422]], "sites_fractional": [["La", 0.7686, 0.8933, 0.9712], ["O", 0.3774, 0.6324, 0.1836], ["O", 0.4928, 0.7992, 0.5382], ["O", 0.992, 0.5063, 0.9221], ["Ta", 0.9793, 0.8431, 0.2443], ["Ta", 0.3327, 0.7947, 0.6061], ["Ta", 0.6484, 0.751, 0.5493], ["Ta", 0.9514, 0.1156, 0.859], ["O", 0.3735, 0.0147, 0.1086], ["O", 0.2286, 0.7796, 0.7424], ["O", 0.243, 0.534, 0.3411], ["Ta", 0.8135, 0.2231, 0.1337], ["O", 0.1019, 0.9463, 0.2542], ["O", 0.8954, 0.9627, 0.3449], ["O", 0.3119, 0.6204, 0.5771], ["Ta", 0.0736, 0.238, 0.5901], ["Ta", 0.2584, 0.6891, 0.2966], ["O", 0.5978, 0.6995, 0.9461], ["La", 0.4541, 0.372, 0.9016], ["O", 0.5697, 0.941, 0.8941], ["O", 0.9629, 0.1811, 0.7056], ["O", 0.9916, 0.2706, 0.9313], ["O", 0.1465, 0.7083, 0.9685], ["O", 0.3408, 0.0312, 0.8929], ["O", 0.5148, 0.1775, 0.8456], ["La", 0.3727, 0.0914, 0.6932], ["O", 0.4199, 0.226, 0.0484], ["O", 0.4269, 0.8913, 0.7221], ["Ta", 0.5223, 0.7958, 0.825], ["Ta", 0.9056, 0.9818, 0.4993], ["La", 0.2002, 0.9228, 0.0178], ["O", 0.3851, 0.176, 0.4925], ["O", 0.661, 0.7638, 0.3835], ["O", 0.019, 0.8516, 0.5173], ["Ta", 0.26, 0.6634, 0.8571], ["Ta", 0.4776, 0.0753, 0.9713], ["O", 0.2753, 0.7786, 0.4333], ["Ta", 0.5925, 0.4108, 0.2187], ["O", 0.0726, 0.018, 0.8794], ["O", 0.9199, 0.3436, 0.1395], ["Ta", 0.0668, 0.38, 0.0326], ["O", 0.4248, 0.6653, 0.7531], ["O", 0.5807, 0.5895, 0.5683], ["O", 0.8781, 0.7148, 0.9151], ["O", 0.482, 0.98, 0.3365], ["O", 0.7839, 0.6236, 0.5574], ["Ta", 0.7352, 0.7143, 0.2447], ["O", 0.4277, 0.4133, 0.5049], ["O", 0.168, 0.5475, 0.7905], ["O", 0.3293, 0.8385, 0.2202], ["O", 0.8607, 0.6388, 0.143], ["O", 0.8132, 0.1694, 0.285], ["Ta", 0.7904, 0.2533, 0.438], ["O", 0.3545, 0.4133, 0.7331], ["O", 0.0363, 0.092, 0.5052], ["Ta", 0.4848, 0.9169, 0.1941], ["Ta", 0.4245, 0.5177, 0.6339], ["O", 0.1634, 0.1129, 0.0764], ["O", 0.3835, 0.7753, 0.9568], ["O", 0.5416, 0.4883, 0.0676], ["O", 0.8326, 0.4862, 0.748], ["O", 0.2243, 0.3434, 0.9895], ["O", 0.8811, 0.7287, 0.3503], ["O", 0.9807, 0.6644, 0.6841], ["O", 0.5904, 0.0142, 0.0978], ["O", 0.6834, 0.3429, 0.3412], ["Ta", 0.0033, 0.5184, 0.752], ["O", 0.2796, 0.9495, 0.5693], ["Ta", 0.3414, 0.3049, 0.4114], ["La", 0.269, 0.9959, 0.3738], ["O", 0.4476, 0.3707, 0.2772], ["Ta", 0.2631, 0.224, 0.1201], ["O", 0.7966, 0.8539, 0.5521], ["Ta", 0.7071, 0.4872, 0.6454], ["O", 0.7982, 0.8547, 0.1791], ["O", 0.6604, 0.5585, 0.2517], ["O", 0.5745, 0.7677, 0.1629], ["Ta", 0.936, 0.7062, 0.5247], ["O", 0.8549, 0.1068, 0.0276], ["O", 0.3012, 0.1928, 0.2804], ["Ta", 0.9773, 0.6606, 0.0257], ["O", 0.7235, 0.3479, 0.5657], ["O", 0.0396, 0.3971, 0.6516], ["O", 0.1371, 0.3221, 0.1842], ["O", 0.0667, 0.5272, 0.1164], ["O", 0.0276, 0.5911, 0.4701], ["O", 0.3645, 0.5577, 0.9494], ["O", 0.9382, 0.312, 0.4482], ["La", 0.0558, 0.4587, 0.322], ["O", 0.0993, 0.7149, 0.2564], ["O", 0.6667, 0.2964, 0.1104], ["Ta", 0.4725, 0.6425, 0.0515], ["O", 0.7889, 0.1081, 0.5159], ["O", 0.6488, 0.775, 0.7208], ["O", 0.5793, 0.4608, 0.7429], ["O", 0.1812, 0.3152, 0.4572], ["O", 0.8324, 0.0098, 0.8261], ["O", 0.2005, 0.196, 0.6711], ["O", 0.9955, 0.8315, 0.0779]]}, "structure_after_r2scan": {"lattice_angstrom": [[11.311, -0.076, 0.13], [-0.076, 11.258, 0.376], [0.13, 0.376, 11.874]], "sites_fractional": [["La", 0.7595, 0.9349, 0.0021], ["O", 0.3145, 0.6983, 0.1438], ["O", 0.4998, 0.8085, 0.5364], ["O", 0.9363, 0.5304, 0.9339], ["Ta", 0.003, 0.819, 0.2523], ["Ta", 0.3342, 0.7916, 0.594], ["Ta", 0.6541, 0.7492, 0.5503], ["Ta", 0.941, 0.1463, 0.8619], ["O", 0.3889, 0.9526, 0.09], ["O", 0.2129, 0.7451, 0.709], ["O", 0.2765, 0.5483, 0.3356], ["Ta", 0.8066, 0.2531, 0.1374], ["O", 0.1667, 0.8774, 0.2532], ["O", 0.9697, 0.9585, 0.3457], ["O", 0.3273, 0.6173, 0.566], ["Ta", 0.0821, 0.2421, 0.5906], ["Ta", 0.2614, 0.7112, 0.3045], ["O", 0.5536, 0.6934, 0.9608], ["La", 0.4414, 0.3641, 0.9086], ["O", 0.5577, 0.9299, 0.893], ["O", 0.9675, 0.1805, 0.704], ["O", 0.9877, 0.3196, 0.8897], ["O", 0.1056, 0.7277, 0.9201], ["O", 0.3303, 0.0295, 0.885], ["O", 0.5082, 0.1794, 0.8438], ["La", 0.3788, 0.0878, 0.6889], ["O", 0.404, 0.2006, 0.0491], ["O", 0.4151, 0.8808, 0.7214], ["Ta", 0.5136, 0.7857, 0.8185], ["Ta", 0.9296, 0.9737, 0.4926], ["La", 0.1962, 0.9151, 0.0092], ["O", 0.3897, 0.1654, 0.4847], ["O", 0.6636, 0.7375, 0.3902], ["O", 0.018, 0.8361, 0.5467], ["Ta", 0.2293, 0.6553, 0.8447], ["Ta", 0.4711, 0.0642, 0.9614], ["O", 0.2554, 0.7847, 0.4465], ["Ta", 0.5984, 0.4256, 0.2111], ["O", 0.0519, 0.0426, 0.9087], ["O", 0.9175, 0.3698, 0.1093], ["Ta", 0.07, 0.4088, 0.0169], ["O", 0.4223, 0.6486, 0.7563], ["O", 0.579, 0.583, 0.5765], ["O", 0.842, 0.7578, 0.9477], ["O", 0.4913, 0.0397, 0.3024], ["O", 0.7845, 0.6119, 0.5668], ["Ta", 0.7501, 0.7238, 0.2541], ["O", 0.4228, 0.3961, 0.5316], ["O", 0.134, 0.5095, 0.8486], ["O", 0.403, 0.8241, 0.2877], ["O", 0.8787, 0.6427, 0.1645], ["O", 0.84, 0.1696, 0.2755], ["Ta", 0.8066, 0.2506, 0.417], ["O", 0.3362, 0.4174, 0.7521], ["O", 0.048, 0.0898, 0.5172], ["Ta", 0.508, 0.9298, 0.199], ["Ta", 0.4212, 0.5095, 0.6446], ["O", 0.176, 0.0867, 0.122], ["O", 0.3408, 0.7629, 0.9235], ["O", 0.4832, 0.4871, 0.0962], ["O", 0.8163, 0.4387, 0.7368], ["O", 0.22, 0.3276, 0.986], ["O", 0.8923, 0.7269, 0.3667], ["O", 0.973, 0.6257, 0.6949], ["O", 0.5973, 0.0407, 0.0798], ["O", 0.7305, 0.3541, 0.2954], ["Ta", 0.98, 0.4751, 0.7736], ["O", 0.2903, 0.955, 0.5626], ["Ta", 0.3539, 0.3087, 0.4187], ["La", 0.29, 0.004, 0.3718], ["O", 0.4821, 0.3709, 0.3127], ["Ta", 0.2504, 0.2258, 0.1266], ["O", 0.7913, 0.8552, 0.5411], ["Ta", 0.6979, 0.4607, 0.6303], ["O", 0.8374, 0.8667, 0.199], ["O", 0.6577, 0.577, 0.2275], ["O", 0.6282, 0.811, 0.1694], ["Ta", 0.944, 0.6825, 0.5393], ["O", 0.8534, 0.1523, 0.029], ["O", 0.2989, 0.2242, 0.2805], ["Ta", 0.9565, 0.6728, 0.0179], ["O", 0.7147, 0.3417, 0.5286], ["O", 0.0502, 0.3933, 0.6578], ["O", 0.1204, 0.3306, 0.1681], ["O", 0.0912, 0.5501, 0.0848], ["O", 0.0331, 0.572, 0.4813], ["O", 0.3271, 0.5424, 0.9477], ["O", 0.9513, 0.3119, 0.4443], ["La", 0.0814, 0.4648, 0.318], ["O", 0.0947, 0.6735, 0.2796], ["O", 0.6569, 0.3235, 0.0951], ["Ta", 0.4156, 0.635, 0.0391], ["O", 0.8062, 0.0993, 0.493], ["O", 0.6397, 0.7651, 0.7193], ["O", 0.5709, 0.4246, 0.7308], ["O", 0.1884, 0.3237, 0.4593], ["O", 0.8094, 0.0528, 0.8448], ["O", 0.2095, 0.1943, 0.6666], ["O", 0.0229, 0.8189, 0.0921]]}, "run_times": ["r²SCAN and HSE06 on the channel's crystal in our DFT code (8 atoms): 44 s on 16 vCPUs (Intel Xeon).", "melt, quench and vibrations of the glass with PET-MAD, 6 runs (99 atoms): 1,501 to 2,446 s each on 4 vCPUs (AMD EPYC).", "r²SCAN relaxation of the glass in our DFT code, 6 runs (99 atoms): 170 to 598 s each on 16 vCPUs (AMD EPYC, Intel Xeon).", "levels of the glass in our DFT code, once with HSE06 and twice with dielectric-dependent PBE0, 6 runs (99 atoms): 294 to 474 s each on 16 vCPUs (AMD EPYC, Intel Xeon).", "melt and quench of the insulator on the channel with PET-MAD, 10 runs (223 atoms): 635 to 1,416 s each on 16 vCPUs (AMD EPYC, Intel Xeon).", "r²SCAN relaxation of the stack in our DFT code, 10 runs (223 atoms): 253 to 836 s each on 16 vCPUs (AMD EPYC, Intel Xeon)."]}